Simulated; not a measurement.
{"film": "amorphous In–Ga–Zn oxide (In:Ga:Zn = 1:1:2)", "defect": "two H in an oxygen vacancy", "series": "Pairs of H in oxygen vacancies in amorphous In–Ga–Zn oxide (In:Ga:Zn = 1:1:2), from site to site", "method": "Plane-wave PAW DFT in our DFT code, at the one k-point (¼, ¼, ¼) and at the film's own fixed lattice. r²SCAN found the structures, with the middle of a smooth cutoff at 330 eV in the searches and then at 540 eV. HSE06, DD-PBE0 and HISS are single points at those structures, at 510 eV. DD-PBE0 has 1/ε∞ = 0.28 of exact exchange, by the film's calculated ε∞, and HISS is a double range-separated hybrid. An even number of electrons was relaxed without spin, and then tested for a lower magnetic state in r²SCAN, but in the hybrids only at saddles with a narrow gap. \"HSE06, relaxed\" is no single point, but has each structure converged again in HSE06. At each charge DFT relaxed starting structures about the site, and for a full shell that stayed there a learned potential proposed more. The lowest form at the site was taken, which needn't be the lowest in the cell. Where hops were searched, it then settled, step by step, into any lower minimum that it reaches with its electrons kept, either over less than 0.2 eV or, if that minimum is no hop away, by a way no higher than its lowest hop. Values are for the settled form unless they say otherwise. At charge 0 only forms with both H on metals were searched, and others may lie lower. At +2, which was searched less widely, the pair is H₂, or one H on metal with a hydroxyl near it. A formation energy has the Fermi level at the conduction edge, counts O from ½O₂ and H from ½H₂ at rest, and has Kumagai and Oba's correction for a charge's images. A level (q/q′) is the Fermi level at which those charges tie. Levels are counted from the same method's conduction edge in the perfect cell, with its atoms at rest, so a negative one is in the gap and a positive one in the band. That edge is at Γ, from a 2×2×2 mesh. Electrons that spread over more than a quarter of the atoms are the band's, and give no value. Atoms' shares and charges, lengths and harmonic wavenumbers are r²SCAN's. A free energy adds the ideal gas and three modes for each atom that comes or goes, and no other change in the film's vibrations or edges. To see whether the glass itself had relaxed, each full shell's form was undone, with any missing O put back in the best of up to 25 holes. A form one hop away wasn't, and may include such a gain. It's the end of one of the lowest few hops, and others may end lower. In, Ga and Zn count as bonded to O within 2.65, 2.35 and 2.5 Å, and to H within 2.45, 2.2 and 2.25. A bond to O is broken or made if it passes that by 0.15 Å on both sides. Coordinates are in Å from the O, the vacant site, the H or the middle of two H.", "film's_making": "The film is modelled by 8 cubic, periodic and stoichiometric cells of 162 atoms, with no surface and no hydrogen of their own. A learned potential cooled each from a melt, at 30 K/ps from 1,900 to 700 K, at no pressure. Most compositions were cooled more slowly, but those like this one then tend to crystallise. r²SCAN relaxed the cells to zero pressure, though a cube keeps a shear stress of about 1 GPa, and aged them: it put a vacancy (neutral, and +2) or a proton at each O, or a hydride beside each metal atom, relaxed, undid that and relaxed again, and kept any form that was over 0.04 eV lower with no O–O or metal–metal bond. A wider search can still find lower ones. A sputtered or ALD film isn't made so, and its structure may differ.", "known_errors": "At 34 sites r²SCAN's search was repeated with twice the effort and another seed. Of their 60 forms, 49 kept their energy within 0.05 eV. Seven came out lower, by up to 0.4 eV (about 30% of r²SCAN's gap), and four higher, by up to 0.75. Forms in five compositions were relaxed again in cells eight times as large, in r²SCAN at the lower cutoff and with no new search. Some bare vacancies then gave their electrons to the band, and fell by 0.4 to 1.5 eV (30% of r²SCAN's gap or more), so the small cell can hold forms that a film wouldn't. They were all three neutral ones whose filled level lay within 0.3 eV of the conduction edge, three of 13 from there to 0.7, and seven of nine at +1 within 0.6, but none of 13 deeper forms. With electrons kept at the defect, 39 levels moved by 0.05 eV (root mean square; 4% of that gap), and 81 formation energies by 0.06, but 20 others, in which more than five atoms move over 0.5 Å, by 0.18 (15%). At the same structures, 16 r²SCAN levels differed in VASP by 0.04 eV, and 40 formation energies by 0.07 (root mean squares; 3 and 5% of the gap). From each method's conduction edge, 29 levels lay on average 0.57 eV higher in r²SCAN than in the RPA with G₀W₀'s edge, and 0.40 higher in HSE06 (19 and 14% of G₀W₀'s gap). DD-PBE0's and HISS's differed from the RPA's by 2 and 5% of it (root mean squares), though their gaps are 17% wider.", "lab_check": "We found no measured thermodynamic level or formation energy of this defect in an amorphous film, so those and their trends with composition are unchecked. HSE06's gap of amorphous InGaZnO₄ is 21% under measured ones, and DD-PBE0's and HISS's are 8 to 9% over.", "cell": {"atoms": "In18 Ga18 Zn36 O90", "side_Å": 12.61, "film's_density_g/cm³": 5.67}, "site": "cell 3, site 109 (In2Zn2), an O that was chosen at random, apart from its cell's others", "that_O_in_the_perfect_film": {"its_metals_(and_how_many_O_each_has)": "Zn at 1.98 Å (4 O), In at 2.11 Å (5 O), Zn at 2.13 Å (4 O), In at 2.21 Å (6 O)", "Bader_charge_e": -1.29, "electron's_potential_energy_over_the_mean_at_O_eV": -0.21, "atoms_within_3.5_Å_xyz": "O 0.00 0.00 0.00; Zn 1.14 -1.61 0.16; In -0.31 1.07 1.79; Zn 1.78 1.07 -0.48; In -1.65 -0.29 -1.44; O 1.31 2.31 1.04; O -1.62 1.86 -1.55; O 1.88 -1.51 -1.69; O 2.69 -1.17 1.21; O 1.47 1.63 -2.34; O -3.18 -0.29 0.28; O -1.67 -2.42 -1.56; O -1.65 -0.09 2.93; O 0.39 -3.32 0.47; O -1.93 2.49 1.37; Ga -0.06 2.60 -2.28"}, "cell's_gap_eV": {"r²SCAN": 1.29, "HSE06": 2.4, "DD-PBE0": 3.38, "HISS": 3.33, "HSE06, relaxed": 2.46}, "calculated_static_permittivity_in_the_correction": 11.5, "charges": [{"charge": "+2", "starting_structures": "31", "hydrogen_is": "one H on metal and a hydroxyl", "hydrogen": [{"nearest_O_Å": 2.904, "its_metals": "Zn at 1.74 Å (3 O), In at 1.90 Å (4 O)", "other_H_Å": 3.366, "Bader_charge_e": -0.46}, {"nearest_O_Å": 0.983, "next_O_Å": 1.86, "between_those_O_Å": 2.71, "nearest_O's_metals": "Ga at 1.88 Å (4 O), Zn at 1.99 Å (3 O)", "other_H_Å": 3.366, "Bader_charge_e": 0.61}], "from_the_chosen_site_Å": 1.93, "film's_change": {"furthest_move": "Zn by 0.94 Å", "move_over_0.5_Å": "1 Zn", "bonds_broken": "1 Zn–O", "bonds_made": "1 Zn–O"}, "atoms_within_3.5_Å_xyz": "O 0.15 -1.32 -0.32; Zn 1.19 0.33 -0.74; H -0.03 1.56 -0.62; H 0.03 -1.56 0.62; Ga -1.48 -1.84 -1.09; O 2.71 0.44 0.35; Zn -2.61 0.23 1.07; In -0.22 2.75 0.85; O -1.60 1.63 1.99; O 1.63 0.16 -2.59; O 1.10 -0.42 2.83; O -2.64 -1.56 0.30; O -1.70 -0.73 -2.55; In -1.76 1.38 -2.56; Zn -0.59 0.30 3.36; O -3.08 1.41 -0.69; O -0.43 -2.99 1.73", "H's_wavenumbers_cm⁻¹": [3398, 1376, 1064, 852, 751, 621], "formation_energy_eV": {"r²SCAN": 2.48, "HSE06": 2.68, "DD-PBE0": 3.51, "HISS": 3.58, "HSE06, relaxed": 2.76}, "of_which_the_images'_correction_in_r²SCAN_eV": 0.46, "to_add_for_a_free_energy_eV": {"for its O, against 0.2 bar of O₂": {"100 °C": -0.38}, "for its H, against 0.05 bar of H₂": {"100 °C": 0.73}, "note": "Those two gases can't be in equilibrium together. In H₂, water sets a far lower potential for O, which wasn't calculated."}}, {"charge": "+1", "starting_structures": "2, of which 1 gave electrons to the conduction band", "hydrogen_is": "H₂", "hydrogen": [{"nearest_O_Å": 2.547, "its_metals": "In at 2.19 Å (5 O)", "other_H_Å": 0.787, "Bader_charge_e": -0.16}, {"nearest_O_Å": 1.834, "its_metals": "Zn at 2.20 Å (4 O), In at 2.25 Å (5 O)", "other_H_Å": 0.787, "Bader_charge_e": 0.1}], "trapped_electrons": {"of_the_highest_filled_level": "In with 4 O has 27% (and gains 0.46 e)"}, "from_the_chosen_site_Å": 0.83, "film's_change": {"furthest_move": "Zn by 0.92 Å", "move_over_0.5_Å": "1 Zn", "bonds_made": "1 Zn–O"}, "trapped_electrons'_Kohn–Sham_level_eV": {"r²SCAN": -0.3, "HSE06": -0.8, "DD-PBE0": -1.67, "HISS": -1.3, "HSE06, relaxed": -0.89}, "formation_energy_eV": {"r²SCAN": 4.97, "HSE06": 5.08, "DD-PBE0": 5.53, "HISS": 5.75, "HSE06, relaxed": 5.14}, "of_which_the_images'_correction_in_r²SCAN_eV": 0.13}, {"charge": "0", "starting_structures": "38", "hydrogen_is": "two H on metals", "hydrogen": [{"nearest_O_Å": 2.575, "its_metals": "Zn at 1.72 Å (3 O), In at 1.77 Å (4 O)", "other_H_Å": 2.148, "Bader_charge_e": -0.42}, {"nearest_O_Å": 2.601, "its_metals": "In at 1.76 Å (5 O), Zn at 1.90 Å (3 O)", "other_H_Å": 2.148, "Bader_charge_e": -0.42}], "from_the_chosen_site_Å": 0.55, "film's_change": {"furthest_move": "Zn by 0.88 Å", "move_over_0.5_Å": "1 Zn", "bonds_made": "2 Zn–O"}, "atoms_within_3.5_Å_xyz": "H 0.22 -0.05 1.05; H -0.22 0.05 -1.05; Zn 1.11 -0.94 -0.12; In -0.32 1.53 1.63; In -1.77 0.11 -1.87; O 0.37 -2.73 0.07; O 2.01 -0.98 -1.90; O 2.70 -0.76 0.96; O 1.25 2.81 0.78; O -3.26 0.17 -0.02; O -1.77 0.42 2.75; Zn 2.21 2.30 -0.83; Zn -2.70 -0.92 1.68; Ga -1.36 -3.07 -0.38; O -1.70 2.35 -1.76; O -1.74 -2.16 -1.99", "H's_wavenumbers_cm⁻¹": [1872, 1672, 770, 664, 594, 436], "formation_energy_eV": {"r²SCAN": 4.29, "HSE06": 4.14, "DD-PBE0": 4.15, "HISS": 4.35, "HSE06, relaxed": 4.14}, "to_add_for_a_free_energy_eV": {"for its O, against 0.2 bar of O₂": {"100 °C": -0.38}, "for its H, against 0.05 bar of H₂": {"100 °C": 0.6, "250 °C": 0.83}, "note": "Those two gases can't be in equilibrium together. In H₂, water sets a far lower potential for O, which wasn't calculated."}}], "level_(+2/0)_from_the_conduction_edge_eV": {"r²SCAN": 0.91, "HSE06": 0.73, "DD-PBE0": 0.32, "HISS": 0.39, "HSE06, relaxed": 0.69}, "stable_charge_at_the_conduction_edge,_before_any_hop": {"r²SCAN": "+2", "HSE06": "+2", "DD-PBE0": "+2", "HISS": "+2", "HSE06, relaxed": "+2"}, "those_methods_agree_on_it": true, "formation_energy_of_this_site's_vacancy_with_no_H,_before_any_settling_elsewhere,_by_charge_eV": {"+2": {"r²SCAN": 3.63, "HSE06": 3.9, "DD-PBE0": 4.78, "HISS": 4.97, "HSE06, relaxed": 4.0}, "0": {"r²SCAN": 3.67, "HSE06": 3.49, "DD-PBE0": 3.58, "HISS": 4.02}}, "energy_of_filling_it_from_H₂,_for_each_H,_with_electrons_at_the_conduction_edge_eV": {"from charge 0 to 0": {"r²SCAN": 0.31, "HSE06": 0.32, "DD-PBE0": 0.29, "HISS": 0.17}, "from charge +2 to 0": {"r²SCAN": 0.33, "HSE06": 0.12, "DD-PBE0": -0.31, "HISS": -0.31, "HSE06, relaxed": 0.07}}, "repeats": [{"method": "Exact exchange with RPA correlation in our DFT code, on r²SCAN's orbitals, with a screening cutoff of 200 eV and at the same k-point and structures. The program warns of so coarse a mesh, but in one InGaZnO₄ cell a 2×2×2 one moved a level and two barriers by under 0.01 eV (about 1% of a barrier). The gap and the edge are G₀W₀'s, on r²SCAN, with a 2×2×2 mesh and a screening cutoff of 100 eV, and the images' correction is r²SCAN's.", "cell's_gap_eV": 2.81, "level_(+2/0)_from_the_conduction_edge_eV": 0.31}], "notes": ["At charge +1, in r²SCAN, the highest filled level lies over the conduction edge or within 0.6 eV of it, so in a larger cell the band may take its electrons."], "note_on_the_runs": "A run of rough relaxations has up to four, with the time of all and the steps of the longest.", "run_times": ["rough r²SCAN relaxations of a search, in our DFT code, 23 runs (162 to 163 atoms): 47 to 467 s each on 8 vCPUs (AMD EPYC).", "relaxations with a learned potential, and not DFT, 2 runs (163 atoms): 5 to 6 s each on one shared H100.", "r²SCAN relaxation and single point, in our DFT code, 4 runs (162 to 163 atoms): 172 to 404 s each on 8 vCPUs (AMD EPYC).", "single points in HSE06, DD-PBE0, HISS, with the search for lower states, in our DFT code, 4 runs (162 to 163 atoms): 36 to 93 s each on one H200.", "HSE06 relaxation and single point, in our DFT code, 4 runs (162 to 163 atoms): 23 to 51 s each on one H200.", "r²SCAN force constants by finite differences, in our DFT code, 3 runs (162 to 163 atoms): 199 to 697 s each on 8 vCPUs (AMD EPYC, Intel Xeon).", "the molecule O₂ in each method, in our DFT code (2 atoms): 54 s on one H200.", "the molecule H₂ in each method, in our DFT code (2 atoms): 43 s on one H200.", "single point with r²SCAN, then GW, in our DFT code (162 atoms): 41 s on one H200.", "single point with r²SCAN, then the RPA, in our DFT code, 2 runs (163 atoms): 76 to 82 s each on one H200.", "single points in r²SCAN, HSE06, DD-PBE0, HISS, with the search for lower states, in our DFT code (162 atoms): 102 s on one H200.", "single points in HSE06, with the search for lower states, in our DFT code (162 atoms): 33 s on one H200."]}